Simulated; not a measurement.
{"formula": "InAlN2", "space_group": "Pna2_1", "property": "a calculation that gave no result", "of": {"calculation": "a search for hops in a learned potential", "settings": {"ion": "N", "by": "interstitial"}}, "method": {"name": "a search for hops in a learned potential, for the crystal as relaxed in r²SCAN", "program": "UPET 0.3.1, and the DFT code"}, "notes": ["The remaining notes are on the crystal's structure and ground state.", "The gap in r²SCAN is typically 20 to 30% too narrow, by our tests."], "structure": {"cell": {"a": 5.714, "b": 6.646, "c": 5.359}, "sites": [["In", "4a", 0.0908, 0.1235, 0], ["Al", "4a", 0.0761, 0.6256, 0.0028], ["N", "4a", 0.0596, 0.6032, 0.3545], ["N", "4a", 0.1042, 0.147, 0.4061]], "relaxed_in": "r²SCAN", "starting_structure": "a calculated one from the Materials Project"}, "ground_state": {"method": "r²SCAN", "program": "dft", "energy_above_hull_meV_per_atom": 14, "magnetic_order": "none"}, "notes_on_the_results": {"notes": ["No barrier is given for interstitial N, since the search in the learned potential failed to reach the saddle of a hop that may decide the barrier, and a second search, in PET-OMat, gave no sound path either. So DFT had no sound path to calculate. The search ran in the learned potential PET-MAD, in a supercell of 64 atoms that repeats every 10.3 Å, with the crystal's lattice held. The interstitial and its saddles were then relaxed again in a cell of 256 atoms (15.7 Å), whose energies are given. The potential has no notion of charge. The interstitial can rest in several forms. Form A is at (0.01, 0.14, 0.48), with 1 Al at 1.88 Å, 1 In at 2.15 Å and 1 N at 1.29 Å. Form B, which is 0.01 eV higher, is at (0.19, 0.15, 0.34), with 1 Al at 1.87 Å, 1 In at 2.19 Å and 1 N at 1.29 Å. Form C, which is 0.08 eV higher, is at (0.19, 0.21, 0.47), with 2 Al at 1.84 to 1.98 Å and 1 N at 1.30 Å. Form D, which is 0.06 eV higher, is at (0.15, 0.08, 0.48), with 1 Al at 1.89 Å, 1 In at 2.17 Å and 1 N at 1.29 Å. Energies are counted from the interstitial's lowest form. The interstitial's lowest hops are one from form A to form D, of 0.66 Å along ⟨122⟩, with its saddle at 0.12 eV (0.46 in the smaller cell); one from form A to form C, of 0.74 Å, at 0.25 eV; one from form D to form C, of 0.74 Å, at 0.38 eV; one from form B to form C, of 0.74 Å, at 0.43 eV; one from form B to form D, of 0.66 Å along ⟨122⟩, at 0.46 eV. Of 40 candidate hops, 30 were followed to a saddle, and 16 of those proved to be several hops in a row. As the potential relaxes them, without DFT, the hops that it followed to a saddle cross the crystal along ⟨011⟩ at 1.97 eV, which is at best an upper limit. That figure doesn't count as a value. Halfway along, and roughly relaxed by the potential in the smaller cell, 2 hops whose saddles weren't reached lie at 0.01 eV and 1.27 eV. The search broke down there, so that is no result. The search was then repeated with PET-OMat as the potential. As the potential relaxes them, without DFT, the hops that it followed to a saddle cross the crystal along c at 2.24 eV, which is at best an upper limit. That figure doesn't count as a value. Halfway along, and roughly relaxed by the potential in the smaller cell, 2 hops whose saddles weren't reached lie at 0.01 eV and 1.38 eV. The search broke down there, so that is no result. One of their bands had its highest image at 12.07 eV when given up, which is no result either. Every barrier, place, length and energy here, but the perfect crystal's, comes from structures that the learned potential relaxed and DFT didn't. Fixed settings of the search for hops, unless a run says otherwise: BFGS relaxes the defect's forms to 0.015 eV/Å or for 150 steps, whichever comes first. Each hop is first relaxed halfway along, in up to 5 of the roomiest ways past the atoms in between. Only hops that may bear on a barrier, and a few more, get a band, by one of those ways. Another way gets one only if its middle lies below that band's top, so a lower way can be missed. A band starts with 5 to 9 images between its ends, and has springs of 1 eV/Å² and the improved tangent. FIRE moves it to 0.3 eV/Å or for 25 steps, and then, with its top image climbing and looser limits for the others, to 0.04 eV/Å or for 80 steps. A band that passes a resting place is split there. A top image that hasn't settled is then moved on its own, by BFGS. A hop is given up if its ends relax to other places, if over 0.12 eV/Å is left on its top image, or if an atom jumps over 2.2 Å between images. In a larger cell BFGS relaxes each form and saddle to 0.01 eV/Å or for 110 steps, with a saddle kept from moving along its band. Any band still running 120 minutes into the search is stopped, and so is any relaxation at 180 minutes. Within one search, any second potential only recalculates the energies, with no atom moved, and its figures aren't given here."]}, "run_times": {"this_calculation": ["The learned potential PET-MAD, relaxations and nudged elastic bands for an interstitial's hops, then single points of the smaller cell in PET-OMat (65 atoms, at least 30 paths, minima and saddles relaxed again with 257 atoms): 75 min on 16 vCPUs (AMD EPYC).", "The learned potential PET-OMat, relaxations and nudged elastic bands for an interstitial's hops, then single points of the smaller cell in PET-MAD (65 atoms, at least 30 paths, minima and saddles relaxed again with 257 atoms): 47 min on 16 vCPUs (AMD EPYC).", "Together these used 32 vCPU-hours."]}}